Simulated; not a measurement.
{"reaction": "Te(tBu)Cl → TeCl + tBu", "what": "Loss of tBu from (tert-butyl)chlorotellurium as a radical, in the gas", "ligands": {"tBu": "tert-butyl"}, "about": "Each species is calculated as one uncharged molecule in vacuum, in its lowest form found, whatever its form in a real solid, liquid or vapour. Molecules are chosen to fill series, and some have never been made.", "series": ["Loss of tBu from M(tBu)Cl as a radical, in the gas", "Loss of X from TeClX as a radical, in the gas", "Loss of tBu from Te(tBu)Z as a radical, in the gas"], "method": {"program": "The DFT code, in Gaussian basis sets, with all electrons and scalar relativity (X2C).", "structures": "Shapes, conformers and spins were searched with the learned potential OrbMol-v2. The lowest few of each spin were then relaxed in PBE0-D3(BJ), which also gave the harmonic vibrations. That used x2c-TZVPPall on C and H, and the energies' basis on other atoms.", "energies": "Single points on those structures, each with a search for lower electronic states, in x2c-TZVPPall (quadruple zeta from K on) with added diffuse functions, and with no counterpoise correction. Open shells are unrestricted, and so is a singlet where that lowers it. Each species has the spin that is lowest in ωB97M-V, which is the main method. ωB97M(2) is a double hybrid.", "CCSD(T)": "On restricted Hartree–Fock orbitals, in x2c-TZVPPall, plus MP2's change on going to x2c-QZVPPall with added diffuse functions. Hf to Hg instead have cc-pwCVTZ-PP and cc-pwCVQZ-PP, with core potentials. The valence is correlated, with any shells just under it, and the rest is frozen. It isn't extrapolated to a complete basis.", "thermal_terms": "An ideal gas at 1 bar, of rigid rotors with PBE0-D3(BJ)'s unscaled harmonic vibrations. The entropy of modes under about 100 cm⁻¹ is damped by Grimme's formula. Only one conformer counts, so entropies and free energies of floppy molecules are rough. All the methods share these terms, and the spin–orbit shift.", "charges_and_bond_orders": "Intrinsic charges and spin populations come from the DFT code's own form of intrinsic atomic orbitals, and bond orders are Wiberg–Mayer indices in similar orbitals.", "spin_orbit_coupling": "Its shift is that of self-consistent two-component PBE0, in a triple-zeta basis with spin–orbit core potentials on heavy atoms. A light degenerate radical has its first-order lowering instead, and a free F, Cl or Br atom has its hydride's shift plus that lowering (an atom's from the DFT code's built-in PBE atom)."}, "check_against_measurements": "On 36 measured main-group bond enthalpies (nearly all to H, halogens or alkyls, and none of them to Ga or In), ωB97M-V is off by a mean of 10 kJ/mol (3.1%), and passes the marks that were set beforehand. Its changes between like molecules are 18% off, and 40 of the 40 clear ones have the right sign. The other methods' mean errors are PBE0-D3(BJ) 4.7% on 39, r²SCAN-D4 5.4% on 39, ωB97M(2) 3.3%, CCSD(T) 3.3% on 38. Cases that the two ωB97M functionals were probably fitted to don't count for those.", "check_of_the_search": "Of 139 random reactions that were searched again, with 2.5 times the effort and other random starts, 0 of 263 species and 2 of 32 saddles came out over 4 kJ/mol lower. The largest fall in a barrier was 41 kJ/mol (13%). The reaction enthalpies moved by a mean of 0.1 kJ/mol (0.04%). That leaves out 1 whose repeat hadn't ended.", "doubts": ["TeCl has a degenerate ground state, whose spin–orbit lowering (about 22 kJ/mol to first order) is treated only roughly, and may be missed in part or wholly. Every method shares that error."], "products_less_reactants": {"enthalpy_at_298_K_kJ_per_mol": {"ωB97M-V": 199.1, "PBE0-D3(BJ)": 193.1, "r²SCAN-D4": 177.7, "ωB97M(2)": 214.5, "CCSD(T)": 214.1}, "agreement": "The 5 values agree on its sign. They span 37 kJ/mol, or 18% of ωB97M-V's.", "its_parts_kJ_per_mol": {"ωB97M-V electronic energy": 234.2, "spin–orbit shift": -25.3, "PBE0-D3(BJ) zero-point energy": -12.8, "heating to 298 K": 3.0}, "PBE0-D3(BJ)_entropy_at_298_K_J_per_mol_K": 178, "ωB97M-V_Gibbs_energy_at_1_bar_kJ_per_mol": {"298 K": 146, "500 K": 110, "700 K": 74}, "D3(BJ)_dispersion's_part_of_PBE0's_value_kJ_per_mol": 17.8}, "the_broken_bond_in_PBE0-D3(BJ)": {"ligand": "tBu", "distances_Å": {"Te–C": 2.18}, "bond_order": 0.89, "relaxed_force_constant_N_per_m": 168, "ligand's_intrinsic_charge_e": -0.05, "ligand's_Bader_charge_e": -0.1, "electronic_energy_to_part_the_unrelaxed_fragments_kJ_per_mol": 253, "their_relaxation_afterwards_kJ_per_mol": {"the rest": -1, "the ligand": -25}}, "ceilings_on_the_rate": {"method": "A rough ceiling, as no path was searched: the equilibrium constant, times the rate at which the two products would rejoin if every collision of hard spheres 5 Å across did so, and at most kT/h. A barrier to rejoining, a change of spin or the need to line up makes the real rate lower, perhaps by powers of ten. It's the forward rate alone, in the high-pressure limit, so a small molecule at a reactor's pressure can be far slower, and a surface far faster. The rates aren't checked against measurements, and an error of 10 kJ/mol changes one 8-fold at 300 °C. The methods share their entropies, whose error can be tenfold too, and isn't in the spread.", "200 °C": {"log10_of_the_rate_per_s": {"ωB97M-V": -2.9, "PBE0-D3(BJ)": -2.2, "r²SCAN-D4": -0.5, "ωB97M(2)": -4.6, "CCSD(T)": -4.5}, "spread_across_methods_in_powers_of_ten": 4.1, "in_ωB97M-V": {"set_by": "the products' parting", "ΔH_kJ_per_mol": 198, "log10_of_the_prefactor_of_exp(−ΔH/RT)_per_s": 19.0}}, "300 °C": {"log10_of_the_rate_per_s": {"ωB97M-V": 0.9, "PBE0-D3(BJ)": 1.5, "r²SCAN-D4": 2.9, "ωB97M(2)": -0.5, "CCSD(T)": -0.4}, "spread_across_methods_in_powers_of_ten": 3.4, "in_ωB97M-V": {"set_by": "the products' parting", "ΔH_kJ_per_mol": 197, "log10_of_the_prefactor_of_exp(−ΔH/RT)_per_s": 18.9}}, "400 °C": {"log10_of_the_rate_per_s": {"ωB97M-V": 3.6, "PBE0-D3(BJ)": 4.1, "r²SCAN-D4": 5.2, "ωB97M(2)": 2.4, "CCSD(T)": 2.4}, "spread_across_methods_in_powers_of_ten": 2.9, "in_ωB97M-V": {"set_by": "the products' parting", "ΔH_kJ_per_mol": 196, "log10_of_the_prefactor_of_exp(−ΔH/RT)_per_s": 18.8}}}, "species": [{"species": "Te(tBu)Cl", "name": "(tert-butyl)chlorotellurium", "formula": "C4H9ClTe", "spin": "singlet", "starts_relaxed": {"by the learned potential": 24, "by DFT, until clearly higher": 1}, "in_PBE0-D3(BJ)": {"bonds_to_the_centre": [{"ligand": "tBu", "count": 1, "distances_Å": {"Te–C": 2.18}, "bond_order": 0.89, "relaxed_force_constant_N_per_m": 168, "ligand's_intrinsic_charge_e": -0.05}, {"ligand": "Cl", "count": 1, "distances_Å": {"Te–Cl": 2.341}, "bond_order": 0.87, "relaxed_force_constant_N_per_m": 227, "ligand's_intrinsic_charge_e": -0.34}], "angles_degrees": {"C–Te–Cl": [96]}, "centre's_charge_e": {"intrinsic": 0.38, "Bader": 0.58}, "dipole_moment_D": 2.86, "highest_filled_level_eV": -6.07, "orbital_gap_eV": 4.02, "zero_point_energy_kJ_per_mol": 321.2, "entropy_at_298_K_J_per_mol_K": 388, "strongest_harmonic_infrared_bands_[cm⁻¹,km/mol]": [[372, 27], [1178, 76], [1394, 33], [3030, 90], [3111, 36]], "atoms_Å": "Te 0.000 0.000 0.000; C -2.687 0.836 0.822; C -1.710 -0.211 1.336; C -2.281 -1.610 1.211; C -1.280 0.084 2.759; H -2.986 0.644 -0.211; H -3.594 0.810 1.436; H -2.276 1.846 0.889; H -1.549 -2.367 1.498; H -3.143 -1.709 1.881; H -2.612 -1.821 0.193; H -0.513 -0.615 3.097; H -0.889 1.097 2.860; H -2.144 -0.020 3.426; Cl 1.309 -1.674 0.981"}}, {"species": "TeCl", "name": "tellurium monochloride", "formula": "ClTe", "spin": "doublet", "⟨S²⟩_in_ωB97M-V": 0.753, "starts_relaxed": {"by the learned potential": 8, "by DFT, until clearly higher": 1}, "in_PBE0-D3(BJ)": {"bonds_to_the_centre": [{"ligand": "Cl", "count": 1, "distances_Å": {"Te–Cl": 2.31}, "bond_order": 1.04, "relaxed_force_constant_N_per_m": 254, "ligand's_intrinsic_charge_e": -0.27}], "centre's_charge_e": {"intrinsic": 0.27, "Bader": 0.44}, "centre's_intrinsic_spin_population": 0.92, "dipole_moment_D": 1.35, "highest_filled_level_eV": -6.43, "orbital_gap_eV": 2.1, "zero_point_energy_kJ_per_mol": 2.4, "entropy_at_298_K_J_per_mol_K": 253, "strongest_harmonic_infrared_bands_[cm⁻¹,km/mol]": [[394, 27]], "atoms_Å": "Te 0.000 0.000 0.000; Cl -0.025 -2.109 0.943"}}, {"species": "tBu", "name": "tert-butyl radical", "formula": "C4H9", "smiles": "C[C](C)C", "spin": "doublet", "⟨S²⟩_in_ωB97M-V": 0.754}], "run_times": ["search over shapes, conformers and spins, with the learned potential OrbMol-v2, 3 runs (2 to 15 atoms): 8 to 38 s each on 4 vCPUs (AMD EPYC).", "PBE0-D3(BJ) relaxations and vibrations, in the DFT code (15 atoms): 168 s on 8 vCPUs (AMD EPYC).", "single points in four functionals, with PBE0's charges and bond orders, in the DFT code (15 atoms): 185 s on 8 vCPUs (AMD EPYC).", "PBE0-D3(BJ) relaxations and vibrations, in the DFT code, 2 runs (2 to 13 atoms): 42 to 47 s each on 4 vCPUs (AMD EPYC).", "single points in four functionals, with PBE0's charges and bond orders, in the DFT code, 2 runs (2 to 13 atoms): 39 to 40 s each on 4 vCPUs (AMD EPYC).", "PBE0 single points without and with spin–orbit coupling, in the DFT code, 3 runs (2 to 15 atoms): 13 to 29 s each on 4 vCPUs (AMD EPYC).", "CCSD(T) in a triple-zeta basis, and MP2 in a quadruple-zeta one, in the DFT code (15 atoms): 150 s on 16 vCPUs (AMD EPYC).", "CCSD(T) in a triple-zeta basis, and MP2 in a quadruple-zeta one, in the DFT code (2 atoms): 16 s on 4 vCPUs (AMD EPYC).", "CCSD(T) in a triple-zeta basis, and MP2 in a quadruple-zeta one, in the DFT code (13 atoms): 83 s on 8 vCPUs (AMD EPYC).", "PBE0-D3(BJ) single points of the two unrelaxed fragments, in the DFT code (2 atoms): 10 s on 4 vCPUs (AMD EPYC)."]}